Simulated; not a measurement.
{"formula": "La2GaGe", "space_group": "P2_1/m", "property": "plasma frequency and Fermi velocity", "method": {"name": "r²SCAN", "program": "The DFT code and BoltzTraP2 26.3.1", "known_error": "In our tests on 28 metals, its plasma frequencies missed the measured ones by 13% in the median and were mostly too high, most of all in the magnets Fe and FeSn, at 1.7 and 2.6 times the measured."}, "notes": ["BoltzTraP2 interpolated the bands from 972 irreducible k-points. The sums over the Fermi surface are at 300 K, without spin–orbit coupling. The plasma frequency is Drude's, unscreened. All electrons are taken to have one mean free path λ, which isn't calculated. Correlations that make electrons heavier are left out.", "These are the figures of the magnetic order that is given, and can change much with that order.", "The remaining notes are on the crystal's structure and ground state.", "r²SCAN can give a metal moments that are too large, or that the real one lacks, and can choose the wrong order."], "caution": "The crystal's structure or ground state is in some doubt; see the notes after the results.", "values": {"plasma_frequency_eV": 2.19, "rms_fermi_velocity_1e5_m_per_s": 3.81, "resistivity_times_mean_free_path_1e-16_ohm_m2": 41.0, "lowest_plasma_frequency_eV": 1.01, "highest_plasma_frequency_eV": 3.14, "resistivity_times_mean_free_path_along_best_axis_1e-16_ohm_m2": 20.7, "resistivity_times_mean_free_path_along_worst_axis_1e-16_ohm_m2": 194}, "structure": {"cell": {"a": 6.195, "b": 4.187, "c": 8.954, "beta": 108.24}, "sites": [["La", "2e", 0.211, 0.25, 0.4281], ["La", "2e", 0.7118, 0.25, 0.9302], ["Ga", "2e", 0.6465, 0.25, 0.2843], ["Ge", "2e", 0.1435, 0.25, 0.7854]], "relaxed_in": "r²SCAN", "starting_structure": "a calculated one from the Alexandria database"}, "ground_state": {"method": "r²SCAN", "program": "dft", "energy_above_hull_meV_per_atom": 25, "magnetic_order": "antiferromagnetic", "kind_of_order_is_decided_in_this_method": false}, "notes_on_the_results": {"notes": ["The plasma frequency is 3.14 eV along b, 1.86 at 3° from a and 1.01 at 3° from the normal to the ab plane, with a root mean square of 2.19. On their own k-mesh, these sums have 0.35 states per eV and atom at the Fermi level.", "The resistivity times λ is 20.7 × 10⁻¹⁶ Ω m² along b, 51.0 at 3° from a and 194 at 3° from the normal to the ab plane, with a harmonic mean of 41.0.", "The remaining notes are on the crystal's structure and ground state.", "The magnetic order is undecided, since the lowest states are too close to rank with confidence."]}, "run_times": {"this_property": ["r²SCAN single point with band energies, 8 runs (16 atoms, 210 k-points, spin-polarised): from 47 s (bands at 50 k-points) to 2.7 min (bands at 486 k-points) on 16 vCPUs (AMD EPYC), summing to 14 min.", "BoltzTraP2, band interpolation and Boltzmann transport, 4 runs (16 atoms): from 4 s (16 bands, 50 irreducible k-points) to 10 s (18 bands, 972 irreducible k-points) on 4 vCPUs (AMD EPYC), summing to 23 s.", "Together these used 3.7 vCPU-hours."]}}